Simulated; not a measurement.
{"formula": "Ba6RhZn2", "space_group": "P2_1/c", "property": "electric field gradients and quadrupole couplings", "method": {"name": "r²SCAN", "program": "dft", "known_error": "In our tests on 74 crystals, none a known magnet or with a U, 83 quadrupole couplings lay typically 10% from the measured ones, but small ones can be far off, and in four salts with nearly degenerate d orbitals Fe's Mössbauer splittings were mostly 1.6 to 3 times too large."}, "notes": ["The gradients are for atoms at rest. Vzz is the tensor's principal value of largest size. A coupling is the size of eQVzz/h, for the isotope's tabulated quadrupole moment Q (Stone, IAEA, INDC(NDS)-0833, 2021). A site's number counts its element's sites in the structure's order.", "The gradients are those of the magnetic state, whose order, uneven filling of the orbitals or slight distortion can give a site a gradient or an asymmetry that the structure's symmetry forbids. Where it makes a site's atoms differ, the largest is given. An NQR line leaves out the hyperfine field of that order, which would split it.", "The remaining notes are on the crystal's structure and ground state.", "r²SCAN can give a metal moments that are too large, or that the real one lacks, and can choose the wrong order."], "caution": "Some of these results are doubtful; see the notes after them.", "values": {"sites": {"Ba1": {"Vzz_1e21_V_per_m2": -3.03, "asymmetry": 0.52, "isotope": "137Ba", "quadrupole_coupling_size_MHz": 17.3, "highest_NQR_line_MHz": 9.02}, "Ba2": {"Vzz_1e21_V_per_m2": 4.63, "asymmetry": 0.73, "isotope": "137Ba", "quadrupole_coupling_size_MHz": 26.4, "highest_NQR_line_MHz": 14.3}, "Ba3": {"Vzz_1e21_V_per_m2": null}, "Rh": {"Vzz_1e21_V_per_m2": null}, "Zn": {"Vzz_1e21_V_per_m2": 2.41, "asymmetry": 0.92, "Vzz_axis": "towards a neighbouring Ba", "isotope": "67Zn", "quadrupole_coupling_size_MHz": 7.11, "highest_NQR_line_MHz": 1.91}}}, "structure": {"cell": {"a": 7.901, "b": 8.757, "c": 14.047, "beta": 123.53}, "sites": [["Ba", "4e", 0.1159, 0.0318, 0.2431], ["Ba", "4e", 0.2288, 0.6949, 0.063], ["Ba", "4e", 0.3764, 0.1699, 0.0625], ["Rh", "2a", 0, 0, 0], ["Zn", "4e", 0.2929, 0.1081, 0.7483]], "relaxed_in": "r²SCAN", "starting_structure": "a calculated one from the Alexandria database"}, "ground_state": {"method": "r²SCAN", "program": "dft", "energy_above_hull_meV_per_atom": 52, "magnetic_order": "ferromagnetic", "kind_of_order_is_decided_in_this_method": false}, "notes_on_the_results": {"notes": ["In 10²¹ V/m², Vzz comes out as −1.24 (asymmetry 0.86) at Ba3 and −1.09 (asymmetry 0.25) at Rh. That isn't given as a value, since it changes much with the k-points.", "At Zn, a coarser mesh of k-points changes the gradient by 22%.", "At Ba1 and Ba2, a coarser mesh of k-points may change the gradient by up to a quarter, or by 0.04 × 10²¹ V/m² where it is small.", "Where the asymmetry is near 1, Vzz's sign and axis say little."]}, "run_times": {"this_property": ["r²SCAN single point with electric field gradients (18 atoms, 252 k-points, spin-polarised): 5.8 min on 32 vCPUs (Intel Xeon).", "r²SCAN single point with electric field gradients (18 atoms, 120 k-points, spin-polarised): 31 min on 16 vCPUs (AMD EPYC).", "Together these used 11 vCPU-hours."]}}